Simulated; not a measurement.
{"material": "amorphous SiO₂/largely crystalline HfO₂ with an oxide layer of Zr, at 3.6×10¹⁴ cations/cm²", "family": "thinner and thicker dipole layers between amorphous silica and largely crystalline hafnia", "design": {"dopant": "Zr", "codopant": null, "share": 50, "cations": 4}, "added_cations_1e14_per_cm2": {"Zr": 3.63}, "method": "Learned potentials made this structure. NEP89 quenched the two films, and PET-MAD relaxed them, and then, with every mass set to 25 u, melted the middle of the stack at 5000 K, held it at 3200 K for 4.5 ps, cooled it to 1400 K in 9 ps and then to 100 K, and relaxed it. r²SCAN at 500 eV (PAW, Γ point, dipole correction) then relaxed it for up to 12 steps, towards 0.12 eV/Å. Atoms tagged 0 stayed where the potentials put them, and those tagged 2 moved as one body. The undoped stacks' and crystalline oxides' values were calculated beforehand in the DFT code, with the same PAW files. A threshold shift is the vacuum step of a blank, which is the same stack with a layer of HfO₂, less this stack's. The blank's layer has as many cations as this one. What HSE06 adds to the blank is taken from a blank with eight. No cell was tested for whether bonds still join the silica to the hafnia.", "check_against_measurements": "At this dose the method failed its check. With La, Al and Y, mean shifts from the blank were 0.165 V off, where predicting no shift gives 0.166, though the three came out in the measured order. From the stack with no layer, which wasn't the check's zero, they were 0.05 V off. The measured values were interpolated or scaled from other doses, and the other elements and quantities are unchecked at this one. No measured shift was compared for Zr.", "limits": "There is no silicon channel, gate metal or fixed charge, and the layer was put at the interface by hand. The potentials have no explicit long-range electrostatics. PET-MAD's energies favour large dipoles more than r²SCAN's do, so it probably exaggerates differences between layers. The slab's free faces can set its gap. The melt's height is fixed by an assumed volume for each oxide, which the added thickness mostly repeats.", "note": "This is one small glass. Its step scatters from glass to glass by 0.6 to 1.2 V, depending on the layer, so only the mean of many is a prediction. A state's shares are as the DFT code divides it among the atoms, and another division would give other shares.", "zero_of_the_shifts": "The blank only adds HfO₂ to HfO₂, which should shift nothing, yet its vacuum step lies 0.21 ± 0.05 V from that of the stack with no layer, for an unknown cause. So the zero of these shifts is unsure by about that much, and those from the blank were mostly more negative than the measured ones. This layer's mean shift is negative from the blank and positive from the stack with no layer, so the calculation doesn't show which way it moves a threshold.", "threshold_shift_of_all_cells_V": {"mean": -0.005, "standard_error": 0.066, "cells": 126, "mean_from_the_stack_with_no_layer": 0.207}, "r2SCAN": {"vacuum_step_hafnia_less_silica_eV": -2.003, "slab_gap_eV": 4.101, "highest_filled_state_shares": {"O": 0.95, "Si": 0.0, "Hf": 0.02, "Zr": 0.02}, "lowest_empty_state_shares": {"O": 0.39, "Si": 0.0, "Hf": 0.61, "Zr": 0.0}, "threshold_shift_V": 0.612, "largest_force_left_eV_per_angstrom": 0.058, "dopants": {"Zr": {"effective_coordination_number": 4.71, "oxygen_bond_angstrom": 2.041, "share_of_its_oxygens_on_Si": 0.47, "share_of_its_oxygens_on_Hf": 0.58}}, "Si_O_Si_bridges": 44, "oxygens_on_one_Si": 9, "O_O_bonds": 0}, "structure_from_the_learned_potentials": {"cell_angstrom": [10.5, 10.5, 28.0], "elements": "O O O O O O O O O O Si O O Si O Si O Si Si Si O O Si O Si Si O O O O O O O O O Si Si Si Si O O O O Si Si Si Si O O O O O O Si O Si Si Si O Si Si O O O Si O O O O O O O O O Hf O O Hf O O O O Hf Hf O Hf Hf O O O O O O O Hf Hf Hf O O O Hf O O O O Hf O O O O O Hf Hf O O O O Hf O O O Hf Hf O O Hf Hf O O O Hf O Hf O O Hf Hf O Hf O Hf O O O O O Zr O O O O O O Zr Zr Zr", "tags": "111111010110011001101100110001111110100000001100101011010100010101000000212212122222111121121111122112211112221212222211212122112222211111212211111111111111", "positions_angstrom": [[1.838, 5.02, 11.878], [3.256, 2.614, 13.878], [9.452, 10.139, 10.982], [1.278, 0.465, 10.059], [9.837, 5.145, 11.239], [8.942, 2.154, 15.125], [4.453, 9.65, 6.847], [10.056, 1.284, 12.932], [8.537, 1.467, 6.398], [8.271, 7.129, 10.556], [3.423, 5.316, 11.809], [7.376, 3.233, 5.085], [0.946, 4.693, 7.087], [3.968, 2.497, 12.437], [5.796, 0.104, 10.692], [6.876, 3.673, 9.008], [5.668, 2.308, 6.61], [6.168, 10.458, 12.295], [1.655, 2.017, 10.355], [7.638, 4.477, 6.126], [7.554, 4.652, 10.083], [6.973, 2.117, 9.484], [7.037, 1.801, 5.87], [3.736, 7.984, 8.906], [10.253, 2.35, 14.115], [10.361, 10.287, 9.642], [4.227, 7.091, 6.499], [0.634, 2.072, 6.678], [2.06, 8.692, 6.98], [9.559, 9.405, 13.643], [4.305, 3.968, 11.849], [3.759, 5.935, 10.359], [7.616, 0.78, 12.807], [0.541, 2.808, 11.201], [6.462, 6.393, 15.282], [10.15, 5.696, 7.111], [7.018, 5.481, 14.016], [1.544, 3.213, 7.416], [5.978, 0.838, 9.257], [6.539, 0.26, 5.493], [0.088, 8.867, 8.812], [5.784, 6.479, 8.475], [7.687, 3.846, 7.624], [4.573, 2.698, 7.736], [7.078, 7.583, 11.573], [4.752, 6.972, 9.646], [0.469, 8.68, 7.23], [9.09, 5.178, 5.985], [5.661, 7.597, 10.805], [5.279, 3.87, 8.65], [7.234, 9.08, 12.14], [10.352, 9.984, 6.455], [3.016, 1.887, 11.244], [9.117, 10.498, 12.546], [9.738, 0.863, 8.585], [0.452, 4.22, 11.953], [5.798, 6.813, 6.868], [8.838, 5.679, 10.088], [4.536, 1.378, 8.692], [9.944, 0.983, 6.985], [3.575, 8.362, 7.317], [7.056, 6.471, 12.757], [6.461, 5.6, 6.039], [0.134, 3.792, 13.496], [6.073, 9.755, 6.71], [5.45, 1.761, 12.637], [9.519, 5.755, 8.604], [6.605, 8.215, 6.558], [3.15, 3.108, 7.075], [6.627, 10.364, 8.125], [1.504, 2.949, 9.004], [10.481, 7.232, 6.713], [4.657, 1.362, 21.098], [3.785, 6.218, 13.102], [1.155, 8.083, 22.487], [1.152, 9.337, 20.904], [8.085, 0.489, 17.309], [6.404, 5.499, 21.387], [3.254, 0.548, 15.744], [1.157, 6.612, 21.099], [6.403, 4.124, 22.857], [8.151, 9.339, 20.904], [9.904, 5.5, 21.387], [4.657, 2.832, 22.489], [3.824, 7.38, 15.837], [0.96, 3.897, 18.75], [9.969, 1.426, 16.922], [9.886, 5.251, 19.318], [8.154, 6.615, 21.097], [8.213, 7.994, 17.111], [2.983, 4.626, 15.838], [1.158, 4.086, 20.907], [6.45, 5.33, 19.241], [6.332, 0.075, 19.247], [2.793, 6.316, 17.378], [1.006, 9.404, 18.733], [4.356, 5.653, 14.895], [2.906, 1.684, 22.915], [2.904, 4.125, 22.866], [0.948, 5.277, 17.35], [8.145, 4.09, 18.851], [9.9, 1.686, 22.914], [2.906, 6.936, 22.915], [4.3, 2.467, 17.515], [5.745, 4.367, 14.048], [6.674, 6.626, 17.403], [10.256, 7.116, 15.523], [6.404, 9.376, 22.862], [8.155, 1.367, 21.089], [4.655, 6.614, 21.096], [2.859, 10.224, 19.197], [9.902, 0.249, 21.388], [4.827, 4.01, 18.682], [6.403, 6.933, 22.914], [9.904, 6.935, 22.913], [4.661, 9.338, 20.902], [4.652, 4.087, 20.906], [2.904, 0.25, 21.387], [9.862, 8.12, 18.991], [9.602, 2.849, 18.322], [1.154, 1.362, 21.104], [4.648, 9.143, 18.827], [4.656, 8.083, 22.487], [9.941, 0.156, 19.214], [2.905, 9.376, 22.856], [8.155, 2.833, 22.483], [6.078, 1.16, 17.386], [6.598, 2.828, 18.549], [8.155, 4.091, 20.901], [6.409, 1.682, 22.912], [8.154, 8.084, 22.488], [9.903, 4.127, 22.858], [6.407, 0.247, 21.386], [1.424, 2.334, 17.602], [8.257, 5.391, 17.307], [9.949, 6.75, 17.457], [8.154, 9.354, 18.67], [0.301, 10.088, 16.793], [1.155, 2.835, 22.491], [3.681, 7.476, 18.699], [2.906, 5.497, 21.392], [9.9, 9.377, 22.86], [6.433, 8.045, 18.829], [2.896, 4.812, 19.041], [4.927, 5.42, 17.235], [0.818, 1.894, 15.25], [2.785, 2.421, 15.871], [2.152, 8.957, 14.35], [5.144, 9.841, 16.961], [6.22, 1.886, 15.557], [5.148, 9.839, 13.435], [1.382, 7.811, 17.487], [8.134, 4.348, 14.031], [0.354, 8.88, 15.062], [3.965, 9.411, 15.014], [7.009, 2.589, 14.001]]}, "structure_after_r2SCAN": {"cell_angstrom": [10.5, 10.5, 28.0], "elements": "O O O O O O O O O O Si O O Si O Si O Si Si Si O O Si O Si Si O O O O O O O O O Si Si Si Si O O O O Si Si Si Si O O O O O O Si O Si Si Si O Si Si O O O Si O O O O O O O O O Hf O O Hf O O O O Hf Hf O Hf Hf O O O O O O O Hf Hf Hf O O O Hf O O O O Hf O O O O O Hf Hf O O O O Hf O O O Hf Hf O O Hf Hf O O O Hf O Hf O O Hf Hf O Hf O Hf O O O O O Zr O O O O O O Zr Zr Zr", "tags": "111111010110011001101100110001111110100000001100101011010100010101000000212212122222111121121111122112211112221212222211212122112222211111212211111111111111", "positions_angstrom": [[1.814, 4.916, 11.758], [3.281, 2.648, 13.789], [9.372, 10.088, 10.908], [1.24, 0.434, 10.069], [9.802, 5.19, 11.232], [8.879, 2.097, 14.987], [4.453, 9.65, 6.847], [10.001, 1.219, 12.822], [8.537, 1.467, 6.398], [8.243, 7.173, 10.453], [3.387, 5.242, 11.665], [7.376, 3.233, 5.085], [0.946, 4.693, 7.087], [3.951, 2.467, 12.335], [5.758, 0.043, 10.634], [6.876, 3.673, 9.008], [5.668, 2.308, 6.61], [6.12, 10.44, 12.224], [1.584, 1.994, 10.332], [7.638, 4.477, 6.126], [7.543, 4.664, 10.078], [6.968, 2.12, 9.513], [7.037, 1.801, 5.87], [3.736, 7.984, 8.906], [10.2, 2.291, 13.992], [10.334, 10.269, 9.623], [4.227, 7.091, 6.499], [0.634, 2.072, 6.678], [2.06, 8.692, 6.98], [9.48, 9.355, 13.558], [4.295, 3.907, 11.681], [3.712, 5.883, 10.234], [7.564, 0.757, 12.729], [0.414, 2.78, 11.116], [6.354, 6.34, 15.11], [10.15, 5.696, 7.111], [6.995, 5.451, 13.877], [1.544, 3.213, 7.416], [5.978, 0.838, 9.257], [6.539, 0.26, 5.493], [0.088, 8.867, 8.812], [5.784, 6.479, 8.475], [7.687, 3.846, 7.624], [4.573, 2.698, 7.736], [7.066, 7.587, 11.498], [4.732, 6.952, 9.622], [0.469, 8.68, 7.23], [9.09, 5.178, 5.985], [5.607, 7.553, 10.818], [5.279, 3.87, 8.65], [7.22, 9.077, 12.083], [10.352, 9.984, 6.455], [2.93, 1.844, 11.231], [9.036, 10.44, 12.459], [9.738, 0.863, 8.585], [0.393, 4.194, 11.875], [5.798, 6.813, 6.868], [8.814, 5.705, 10.063], [4.536, 1.378, 8.692], [9.944, 0.983, 6.985], [3.575, 8.362, 7.317], [7.125, 6.452, 12.649], [6.461, 5.6, 6.039], [0.098, 3.744, 13.416], [6.073, 9.755, 6.71], [5.412, 1.706, 12.528], [9.519, 5.755, 8.604], [6.605, 8.215, 6.558], [3.15, 3.108, 7.075], [6.627, 10.364, 8.125], [1.504, 2.949, 9.004], [10.481, 7.232, 6.713], [4.546, 1.261, 20.842], [3.738, 6.143, 12.958], [1.044, 7.982, 22.232], [1.041, 9.236, 20.648], [7.979, 0.378, 17.082], [6.292, 5.397, 21.131], [3.134, 0.422, 15.51], [1.046, 6.51, 20.844], [6.292, 4.022, 22.602], [8.04, 9.238, 20.649], [9.793, 5.399, 21.132], [4.545, 2.73, 22.233], [3.759, 7.238, 15.641], [0.846, 3.804, 18.514], [9.876, 1.304, 16.755], [9.759, 5.163, 19.075], [8.043, 6.513, 20.841], [8.084, 7.897, 16.894], [2.87, 4.534, 15.69], [1.047, 3.984, 20.652], [6.338, 5.232, 19.007], [6.213, -0.017, 19.004], [2.667, 6.204, 17.132], [0.909, 9.286, 18.463], [4.287, 5.486, 14.718], [2.795, 1.583, 22.659], [2.793, 4.024, 22.61], [0.819, 5.171, 17.115], [8.034, 3.994, 18.597], [9.789, 1.584, 22.659], [2.795, 6.834, 22.659], [4.193, 2.327, 17.331], [5.735, 4.328, 13.822], [6.539, 6.537, 17.2], [10.101, 6.977, 15.277], [6.293, 9.274, 22.607], [8.044, 1.266, 20.833], [4.544, 6.512, 20.84], [2.749, 10.129, 18.953], [9.791, 0.148, 21.132], [4.719, 3.9, 18.45], [6.292, 6.831, 22.658], [9.793, 6.834, 22.658], [4.55, 9.237, 20.647], [4.541, 3.985, 20.65], [2.793, 0.148, 21.132], [9.768, 8.023, 18.734], [9.498, 2.764, 18.101], [1.042, 1.26, 20.848], [4.522, 9.042, 18.585], [4.545, 7.982, 22.231], [9.852, 0.065, 18.944], [2.794, 9.275, 22.6], [8.043, 2.732, 22.228], [5.98, 1.058, 17.164], [6.49, 2.73, 18.314], [8.044, 3.99, 20.646], [6.298, 1.581, 22.656], [8.043, 7.982, 22.233], [9.792, 4.025, 22.603], [6.296, 0.145, 21.131], [1.345, 2.21, 17.46], [8.121, 5.299, 17.068], [9.814, 6.63, 17.2], [8.042, 9.246, 18.422], [0.229, 9.985, 16.564], [1.043, 2.734, 22.236], [3.55, 7.38, 18.457], [2.794, 5.396, 21.136], [9.788, 9.275, 22.604], [6.311, 7.957, 18.623], [2.788, 4.72, 18.802], [4.844, 5.272, 16.999], [0.755, 1.81, 15.112], [2.714, 2.297, 15.725], [2.089, 8.777, 14.127], [5.038, 9.731, 16.725], [6.149, 1.906, 15.398], [5.092, 9.783, 13.315], [1.266, 7.717, 17.173], [8.115, 4.324, 13.966], [0.308, 8.724, 14.879], [3.876, 9.266, 14.811], [7.002, 2.564, 13.859]]}, "run_times": ["melt and quench of 2 cells with the learned potential PET-MAD, 64 runs (156 atoms): 1,876 to 5,556 s each on 4 vCPUs (AMD EPYC, Intel Xeon).", "r²SCAN relaxation, 128 runs (156 atoms): 100 to 693 s each on 16 vCPUs (AMD EPYC, Intel Xeon).", "HSE06 single point, 4 runs (156 atoms): 367 to 879 s each on 16 vCPUs (AMD EPYC, Intel Xeon)."]}